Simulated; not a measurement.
{"formula": "Cu2CoSnS4", "space_group": "I-42m", "property": "relaxed structure and ground state", "method": {"name": "PBE", "program": "VASP 6.6.1", "in_general": "The crystal is relaxed with density functional theory in VASP, a plane-wave PAW code, using PBE, a GGA functional, with spin. DFT starts from a learned potential's guess (PET-MAD or PET-OMat) where that lies near the starting structure, and from the starting structure too where the guess goes far. A few collinear magnetic orders are tried wherever a moment survives, and the relaxation keeps the starting symmetry unless such an order lowers it. All this is at 0 K, for perfectly ordered crystals, without zero-point energy, spin–orbit coupling, a Hubbard U or long-range dispersion forces. VASP gives the energies, forces and stresses, and our own optimiser moves the atoms and the cell, with the stress corrected for the finite cutoff."}, "caution": "Some of these results are doubtful; see the notes after them.", "structure": {"cell": {"a": 5.416, "c": 10.737}, "sites": [["Cu", "4d", 0, 0.5, 0.25], ["Co", "2a", 0, 0, 0], ["Sn", "2b", 0, 0, 0.5], ["S", "8i", 0.2312, 0.2312, 0.1311]], "relaxed_in": "PBE", "starting_structure": "a measured one from the Crystallography Open Database", "before_relaxation": {"space_group": "I-42m", "cell": {"a": 5.396, "c": 10.789}, "sites": [["Cu", "4d", 0, 0.5, 0.25], ["Co", "2a", 0, 0, 0], ["Sn", "2b", 0, 0, 0.5], ["S", "8i", 0.2421, 0.2421, 0.1332]]}}, "values": {"volume_Å3_per_atom": 19.68, "density_g_per_cm3": 4.57, "formation_energy_eV_per_atom": -0.324, "band_gap_eV": 0.14, "least_direct_gap_eV": 0.17, "magnetic_order": "antiferromagnetic", "net_spin_moment_μB_per_formula_unit": 0.0, "largest_atomic_spin_moment_μB": 1.95}, "measured": ["Measured at an unlisted temperature: a = 5.396 Å and c = 10.789 Å (Gulay et al., Journal of Alloys and Compounds 377, 306, 2004; COD 1533607). The relaxed volume is 0.3% larger. In the measured cell, the relaxed fractional coordinates put every atom within 0.09 Å of its measured place."], "notes_on_the_results": {"notes": ["Relaxed Cu₂CoSnS₄: space group I-42m, 8 atoms in the primitive cell, 19.68 Å³ per atom, 4.57 g/cm³", "Neighbours: Cu has 4 S at 2.31 Å [CuS₄ tetrahedron]. Co has 4 S at 2.26 Å [CoS₄ tetrahedron, angles 103 to 113°]. Sn has 4 S at 2.49 Å [SnS₄ tetrahedron]. S has 1 Co at 2.26 Å, 2 Cu at 2.31 Å and 1 Sn at 2.49 Å. The shortest Cu–Co distance is 3.81 Å, Cu–Sn 3.81 Å, Cu–Cu 3.83 Å and Co–Sn 3.83 Å.", "Formation energy: −0.324 eV per atom, from fcc Cu (space group Fm-3m), ferromagnetic hcp Co (space group P6_3/mmc), grey Sn (space group Fd-3m) and orthorhombic S₈ (space group Fddd).", "Magnetism: antiferromagnetic, with no net moment. Spins are opposed in half of the Co–Co pairs at 5.42 Å and in half at 6.59 Å. The spins form alternating (101) layers, 4.8 Å apart. The moments within atomic spheres, whose radii are about 0.4 of each atom's shortest bond and so grow with it, are Cu ±0.04, Co ±1.95, S ±0.05 μB.", "This is the lowest state found from five collinear starts. On the structure relaxed from parallel spins, rougher runs with fewer k-points give the states these energies in meV per Co, by the share of Co–Co pairs that are opposed: this order (half at 5.43 Å and half at 6.59 Å), −56; none at 5.43 Å and all at 6.59 Å, −46; all at 5.43 Å and half at 6.59 Å, −31; parallel, 0. With each relaxed and with the full k-points, this state lies 59 meV per Co below parallel spins. The list leaves out the state without moments, which lies at +521.", "By our own fit to the orders' energies, the couplings compete. So a non-collinear order, which this search leaves out, is likely to be lower.", "Band gap (PBE): 0.14 eV, indirect. The least direct gap is 0.17 eV. That is in the zone of the magnetic cell, which is twice as large as the crystal's primitive cell and folds its bands."]}, "run_times": {"this_calculation": ["VASP, PBE single point, 6 runs (8 atoms): from 36 s (147 k-points, light settings) to 86 s (288 k-points, spin-polarised) on 16 vCPUs, summing to 5.5 min.", "VASP, PBE single point, 7 runs (16 atoms, spin-polarised): from 69 s (72 k-points, light settings) to 2.6 min (108 k-points, light settings) on 32 vCPUs, summing to 12 min.", "The learned potential PET-OMat, finite-difference Hessian to precondition DFT's relaxation, 3 runs: from 10 s to 11 s (both of those: 16 atoms) on 4 vCPUs (AMD EPYC), summing to 32 s.", "VASP, PBE relaxation (8 atoms, 147 k-points, spin-polarised, 3 steps): 3.8 min on 16 vCPUs (Intel Xeon).", "VASP, PBE relaxation, 2 runs (16 atoms, spin-polarised, 2 steps): 2.1 min (30 k-points) and 2.2 min (36 k-points) on 32 vCPUs (Intel Xeon).", "VASP, PBE single point with band energies (16 atoms, 64 k-points, bands at 199 k-points, spin-polarised): 12 min on 32 vCPUs (AMD EPYC).", "Together these used 18 vCPU-hours."]}}